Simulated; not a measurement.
{"formula": "KMnP", "space_group": "P4/nmm", "property": "orbital make-up of the electronic states", "method": {"name": "r²SCAN, with Löwdin's projections of the states", "program": "our DFT code", "known_error": "In our tests on 61 crystals, our DFT code and VASP agreed within 0.05 eV on a centre and 1 point on a share nine times in ten, but another choice of orbitals often changes a share by 10 to 60% of itself, and typically moves a centre by 0.1 eV, or by 0.3 for an early metal's d and 0.7 for a metal's p."}, "notes": ["Our DFT code projects the states on free atoms' orbitals, made orthogonal by Löwdin's method, and our own script averages over energy, so counts and shares are approximate.", "A shell's centre is the mean energy of the middle 80% of its filled states, over all its element's atoms, and its marks are the means around their 10% and 90% points. Its count includes its share of the bonds, so a formally empty shell has one too.", "Energies are from the valence-band top, and states are counted down to −12 eV, or −17 for K 3p and P 3p. A shell may have gaps between its marks, so its centre is a mean and needn't be a level. Weight in a distant band can pull a mark far out, and the centre too.", "The shares of the highest filled and the lowest empty state are means over any states that are degenerate with them. Those within 0.3 eV can differ, since a flatter band nearby can outweigh that state.", "The rest of the states lies in shells that aren't named, such as most elements' outer s, or in no orbital, as between the atoms. Most metals' empty p shells aren't projected on, so their neighbours' counts and shares take in part of that weight.", "The remaining notes are on the crystal's structure and ground state.", "r²SCAN can choose the wrong magnetic order, or give one to a crystal that really has none."], "caution": "The crystal's structure or ground state is in some doubt; see the notes after the results.", "values": {"filled_shells": {"K 3p": {"electrons_per_atom": 6.0, "centre_eV": -15.02, "lower_mark_eV": -15.2, "upper_mark_eV": -14.9}, "Mn 3d": {"electrons_per_atom": 5.5, "centre_eV": -2.87, "lower_mark_eV": -4.1, "upper_mark_eV": -0.9}, "P 3p": {"electrons_per_atom": 4.6, "centre_eV": -2.49, "lower_mark_eV": -4.3, "upper_mark_eV": -0.6}}, "shares_within_0.3_eV_of_the_valence_band_top_percent": {"P 3p": 52, "Mn 3d": 41, "the rest": 7}, "shares_within_0.3_eV_of_the_conduction_band_bottom_percent": {"Mn 3d": 73, "P 3p": 3, "the rest": 24}, "shares_of_the_highest_filled_state_percent": {"P 3p": 52, "Mn 3d": 44, "the rest": 4}, "shares_of_the_lowest_empty_state_percent": {"Mn 3d": 73, "P 3p": 1, "the rest": 26}}, "structure": {"origin_choice": 2, "cell": {"a": 4.215, "c": 7.688}, "sites": [["K", "2c", 0.25, 0.25, 0.3531], ["Mn", "2a", 0.75, 0.25, 0], ["P", "2c", 0.25, 0.25, 0.8256]], "relaxed_in": "r²SCAN", "starting_structure": "a measured one from the Crystallography Open Database"}, "ground_state": {"method": "r²SCAN", "program": "our DFT code", "energy_above_hull_meV_per_atom": 0, "magnetic_order": "antiferromagnetic"}, "notes_on_the_results": {"notes": ["The highest energy at which K 3p holds most of the states is −14.85 eV, and the next band begins 3.75 eV above that.", "The remaining notes are on the crystal's structure and ground state.", "Without a U, the gap in r²SCAN of a compound with moments on an open d shell can be several times too narrow."]}, "run_times": {"this_property": ["Our DFT code, r²SCAN single point with density of states (12 atoms, 108 k-points, 676-point k-mesh for the density of states, spin-polarised): 19 s on 16 vCPUs (AMD EPYC)."]}}